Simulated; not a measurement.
{"formula": "Sr2YTaO6", "space_group": "P2_1/c", "property": "band gap under pressure", "method": {"name": "r²SCAN, from cells of slightly less and more volume with the shape and atoms relaxed, at 0 K", "program": "dft", "known_error": "In our tests of r²SCAN on nine mostly stiff crystals without moments, the gap's dE/d ln V was on average 1.0 eV from the measured one and its dE/dP 7 meV per GPa, though a soft crystal's error per GPa can be many times that."}, "notes": ["The slopes leave out spin–orbit coupling, which can change them.", "The remaining notes are on the crystal's structure and ground state.", "In a wide-gap oxide of Ti, V, Nb, Ta, Mo or W, the gap in r²SCAN is typically 0 to 15% below the measured edge of absorption, by our tests."], "structure": {"cell": {"a": 5.808, "b": 5.883, "c": 10.069, "beta": 125.03}, "sites": [["Sr", "4e", 0.258, 0.0362, 0.7497], ["Y", "2a", 0, 0, 0], ["Ta", "2d", 0.5, 0, 0.5], ["O", "4e", 0.1848, 0.0237, 0.2655], ["O", "4e", 0.2678, 0.6973, 0.041], ["O", "4e", 0.3502, 0.226, 0.0447]], "relaxed_in": "r²SCAN", "starting_structure": "a measured one from the Crystallography Open Database"}, "values": {"gap_slope_with_pressure_meV_per_GPa": 15.2, "gap_slope_with_log_volume_eV": -2.28, "least_direct_gap_slope_with_log_volume_eV": -2.77, "hydrostatic_bulk_modulus_GPa": 150}, "ground_state": {"method": "r²SCAN", "program": "dft", "energy_above_hull_meV_per_atom": 0, "band_gap_eV": 4.43, "band_gap_with_spin_orbit_eV": 4.38, "magnetic_order": "none"}, "notes_on_the_results": {"notes": ["With 2% less and more volume (steps of 0.02 in ln V), and the shape and atoms relaxed, the pressure changes by +3.13 and −2.87 GPa, which is a bulk modulus of 150 GPa. Each 1% of volume changes a by 0.32%, b by 0.33% and c by 0.33%, and the angles too.", "The r²SCAN gap changes by +44 meV when squeezed and by −47 meV when stretched, so dE/d ln V is −2.28 eV and dE/dP is 15.2 meV per GPa.", "The least direct gap changes by +55 meV when squeezed and by −56 meV when stretched, so its dE/d ln V is −2.77 eV and its dE/dP is 18.4 meV per GPa."]}, "run_times": {"this_property": ["r²SCAN relaxation in a fixed cell, 7 runs (20 atoms, 150 k-points): from 11 s (1 step) to 23 s (4 steps) on 16 vCPUs (AMD EPYC), summing to 2.2 min.", "r²SCAN single point with band energies, 3 runs (20 atoms, 36 k-points, bands at 60 k-points): 8 to 11 s each on 16 vCPUs (AMD EPYC), summing to 30 s.", "Together these used 43 vCPU-minutes."]}}